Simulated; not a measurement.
{"formula": "ScMoO2", "space_group": "C2/c", "property": "magnetic ground state among collinear orders", "method": {"name": "r²SCAN+U (U = 2.7 eV on Mo)", "program": "our DFT code", "known_error": "On oxides and halides with a U in our tests, it told rightly whether a magnet has a net moment or is an antiferromagnet in 158 of 184, missed measured ordered moments by 0.3 μB on average, and gave an order to 10 of 11 that really have none. Its competing phases and elements may have used one too. Put on one zero, their energies agreed within 0.13 meV per atom in nine of ten, but about one magnetic run in fifty ended in another state."}, "notes": ["The moments are spins alone, and a site's is that within a sphere whose radius is about 0.4 of its atom's shortest bond. That holds only a third to three quarters of a 4d or 5d ion's spin.", "In r²SCAN+U, our DFT code puts Mo₂O₃, of which our lists have no measured sample, 0.2 eV per Mo below a mixture of Mo and MoO₂, with the metal at its fitted energy. VASP, whose U acts on other orbitals, puts it 0.1 eV above. So the energy of a reaction in which trivalent Mo changes its valence is unsure by a few tenths of an eV per Mo, which can bear on the energy above the hull.", "The gap in r²SCAN+U may be too narrow, but a U on Mo or W can also open a gap in a crystal that is really a metal."], "caution": "Some of these results are doubtful; see the notes after them.", "values": {"magnetic_order": "antiferromagnetic", "kind_of_order_is_decided_in_this_method": true, "net_moment_μB_per_formula_unit": 0.0, "site_moments_μB": {"Mo": [2.13, -2.13]}, "list_of_orders": [{"order": "spins opposed in 2/3 of the Mo–Mo pairs at 3.24 Å, 2/3 at 5.61 Å and half at 6.55 Å", "energy_meV_per_magnetic_atom": -513}, {"order": "the ground state's order (spins opposed in 2/3 of the Mo–Mo pairs at 3.24 Å, 1/3 at 5.61 Å and half at 6.55 Å)", "energy_meV_per_magnetic_atom": -501}, {"order": "spins opposed in 2/3 of the Mo–Mo pairs at 3.24 Å, 1/3 at 5.61 Å and 2/3 at 6.55 Å", "energy_meV_per_magnetic_atom": -498}, {"order": "spins opposed in 2/3 of the Mo–Mo pairs at 3.24 Å, 1/3 at 5.61 Å and 1/3 at 6.55 Å", "energy_meV_per_magnetic_atom": -494}, {"order": "parallel spins", "energy_meV_per_magnetic_atom": 0}]}, "structure": {"cell": {"a": 12.768, "b": 3.187, "c": 5.553, "beta": 98.29}, "sites": [["Sc", "4c", 0.25, 0.25, 0], ["Mo", "4e", 0, 0.2039, 0.25], ["O", "8f", 0.1681, 0.2461, 0.3057]], "relaxed_in": "r²SCAN+U (U = 2.7 eV on Mo)", "starting_structure": "a calculated one from the Alexandria database"}, "ground_state": {"method": "r²SCAN+U", "program": "our DFT code", "energy_above_hull_meV_per_atom": 277}, "notes_on_the_results": {"notes": ["By their coarse meshes of k-points, the list's energies can be several meV off.", "The crystal's relaxation began in space group R-3m with 4 atoms in the primitive cell, and didn't keep that symmetry.", "The lowest calculated mixture of competing phases rests on the fitted energy of Mo, with which that metal's compounds are usually off by 0.1 eV for each of its atoms, and seldom by over 0.3. Alloys and other metal-rich compounds of Mo are left out in r²SCAN+U, and one of them might lower the mixture.", "Spins are opposed in all of the Mo–Mo pairs at 3.07 Å and in all at 3.19 Å. The spins form (1 −1 0) layers 1.3 to 1.8 Å apart, two up and two down.", "This is the lowest state found from ten collinear starts. The list's distances and energies, per Mo, are from rougher runs with fewer k-points, on the structure relaxed from parallel spins. With the two compared states relaxed and with the full k-points, this state lies 567 meV per Mo below parallel spins. The order that is lowest in the list ends 41 meV per Mo above this one. The list leaves out further states, from −493 up. In the list, the states at −513, −501 and 0 are metals.", "By our own fit to the orders' energies, the Mo–Mo pairs at 3.24 Å favour opposed spins, yet this order has 1/3 of them parallel. So a non-collinear order, which this search leaves out, may be lower on the undistorted crystal, although this order's distortion can make up for that.", "The electrons with a U may settle in several states, and this is the lowest that a search found in this cell.", "A U works against bonds between atoms of Mo or W, and favours moments in their place: in our tests with r²SCAN, it removed the pairs of MoO₂'s measured structure, and took the real La₂Mo₂O₇ from 9 to 67 meV per atom above the hull. Here such atoms have moments and lie near enough to bond, so those moments, the structure and any gap may be false, and the crystal may seem more stable than it is."]}}